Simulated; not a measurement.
{"title": "A matched pair for the selective deposition of Mo: Mo(MeCp)(CO)₂(NO), with no inhibitor, on Mo(110) and on Si₃N₄", "precursor": "Mo(MeCp)(CO)₂(NO) [dicarbonyl(methylcyclopentadienyl)(nitrosyl)molybdenum]", "co-reactant": "H₂ [hydrogen]", "series": ["Selective deposition: each precursor, with no inhibitor, on two surfaces. The first is bare Mo(110), and the second is amorphous Si₃N₄ with 4.3 NH₂ and 4.3 NH per nm²", "Selective deposition: Mo(MeCp)(CO)₂(NO) [dicarbonyl(methylcyclopentadienyl)(nitrosyl)molybdenum], with no inhibitor, on two surfaces. The first is bare Mo(110), and the second is each member in turn"], "method": "Plane-wave PAW DFT, on periodic slabs. Learned potentials quenched any glass and proposed the poses and paths, and r²SCAN+rVV10 refined the lowest, so it gives the structures, bond lengths and charges. The other functionals' energies are single points on those structures, with hybrids only where the slab has a gap. A lower pose or path may exist, and only a few sorts of first reaction were searched.", "known_errors": "Such calculations failed our test of whether they predict a measured selectivity. A kinetic rule, which we fixed beforehand, turned their energies into a call of growth on one surface, on the other, or with no selectivity. It was right for 22 of 50 published cases (44%), where always saying “no selectivity” is right for 25. Of the 25 selective cases it got 6 and had 3 backwards, and it called 9 of the other 25 selective. Where all the functionals agreed it was right for 19 of 38. On 24 further cases it got 11, as does that same guess. This tests the slabs, the energies and that rule together, and says nothing of any one energy's accuracy. The simpler comparisons of rates that are given here weren't tested themselves, and neither they nor the methods' agreement should be read as a forecast of whether or where a film grows. Each surface is one small, ideal patch, which is taken to stay as it is. A rate is that of the most reactive site that was found, however scarce, so a face with few such sites can seem as reactive as one with many. Steps, grain boundaries, dirt, later reactions, the precursor's decomposition in the gas and the growth of nuclei are left out, so a ratio of first steps' rates isn't a film's selectivity. This method's transition states missed our check against measurements: r²SCAN+rVV10 put 18 of 19, mostly of small molecules on silicon and metals, lower against the gas than experiments do, and was off by 0.38 eV on average (76% of their mean size, or 3.7 decades in a rate at 250 °C), and rev-vdW-DF2 by 0.30 eV (59%). A second check judged r²SCAN+rVV10's mean errors by pass marks that we fixed beforehand. Its measurements are mostly of small molecules, and its desorptions mostly of weakly bound ones, near 200 K. The 55 free-energy barriers to desorption from metals were 22% off, mostly too high, which passes, but is no better than guessing one value for all (rev-vdW-DF2 was 30% off, mostly too low, and misses). Without Au and Ag r²SCAN+rVV10's error is 32%, which would miss. The 31 on bare oxides and graphite were 18% off, which passes (rev-vdW-DF2 was 29% off, and misses). The 20 prefactors of desorption were 1.5 decades off, mostly too high, which only just passes, but is no better than guessing one value for all. The 16 free-energy barriers to a first reaction on metals were 26% off, mostly too low, which misses (rev-vdW-DF2 was 26% off, mostly too low, and misses). The 14 free-energy barriers to a layer's decomposition on metals were 51% off, mostly too high, which misses, and is no better than guessing one value for all (rev-vdW-DF2 was 50% off, and misses). The worst was four times too high, in a perfect layer that left its fragments no free site, and 3 more layers gave no value. The 10 chances that a precursor reacts at a collision were 4.2 decades off, too high in 8, which misses, and is no better than guessing one value for all (rev-vdW-DF2 was 4.0 decades off, too high in 8, and misses). About half of those references are our estimates from the dose that saturates a face, whereas the calculation is for its best site. The 12 chances that H₂ or CH₄ reacts at a collision with a metal were 1.6 decades off, too high in 12, which passes (rev-vdW-DF2 was 1.0 decades off, too high in 10, and passes). The 43 full layers' densities were 27% off, which misses. On metals the outcome was right for 42 of 43 molecules that react on heating, and 18 of 27 that leave whole, which misses. Another 5 of its slowest cases hadn't ended. No rate was checked for a precursor of Mo, Ru or Hf, on a native oxide, or for any precursor on a layer. The Si₃N₄ slab isn't in its lowest form. The values here count from the slab as it was prepared, unless they say otherwise.", "definitions": "Energies are electronic ones, in eV, with no zero-point term. A binding energy, a top and a reaction energy count from the surface and the molecule apart, and are negative where they lie lower. A reaction's top is its highest saddle, or what stands in for one, and its products may lie higher still. Its barrier is that top above the whole molecule's bound state, as it's given. No barrier was searched between that state and the gas or a path's start, so the desorption barrier is taken as the binding's size. A reaction's values are those of the site where its path was followed, and its product may lie lower at another. A table of the fastest reaction's rates takes each method's own fastest at each temperature. A star marks what is bound to the surface, and ·H a molecule or ligand that has taken up a hydrogen.", "rates": {"about": "Rates are by transition-state theory, from each named method's energies on r²SCAN+rVV10's structures, with a value for each temperature. The spread is the range of the methods' logarithms. rev-vdW-DF2 and optB88-vdW are close kin, so their agreement shows little. Gases are ideal, with their translation, rigid rotation, symmetry number and spin. Calculated vibrations are r²SCAN+rVV10's harmonic ones, of the whole molecule and of the surface's light atoms that it engages. A small imaginary one counts as real, and any under 50 cm⁻¹ is raised to that. Estimated vibrations come from a rule of ours, which turns a gas's rigid motions into soft vibrations and is fitted to calculated ones, so their prefactors are only typical ones. On 919 calculated states, most of them outside that fit, it misses the free energy's thermal part by 12% on average (about 13-fold in a rate at 280 °C), and by far more with bulky ligands, so it's shifted to match a like calculated state where there is one. Where H₂ meets a precursor's fragment, the estimate for a top or an added product is instead the median of the like calculated ones, which misses those by 7% on average. Every site is taken to cover 0.2 nm², to match the calculated one, to ignore its neighbours and to trap each molecule that strikes it while it's empty. Desorption follows from that by detailed balance. “At once” marks a constant over kT/h, about 10¹³ s⁻¹, where this theory fails and no spread is given. A reaction's rate is how fast an unreacted site is converted for good, if that were its only reaction. A product can fall back until its by-product leaves, or until a further step uses it up, which is assumed to take a second. Only the time that a site spends unreacted is counted, so a rate can exceed that step's. An H atom that splits off an arriving molecule on a metal is assumed not to return. The rate includes the wait for a molecule, so it can't exceed the collisions, and methods that all reach that limit may still differ on the barrier. Tunnelling, other conformers and a weakly bound molecule's free gliding are left out, so the spread isn't the whole error. These are single steps on an ideal face, and not rates of growth.", "celsius": [150, 250, 350], "pressures_Pa": {"precursor": 10, "co-reactant": 100}}, "surfaces": {"Mo(110)": {"is": "bare Mo(110)", "work_function_eV": {"r²SCAN+rVV10": 4.74}}, "Si₃N₄": {"is": "amorphous Si₃N₄ with 4.3 NH₂ and 4.3 NH per nm²", "note": "This is one patch of 1.2 nm² of one glass, whose sites differ from each other and from other patches'. Its top has tetrahedra that share an edge, which may be unusually reactive.", "slab's_band_edges_from_the_vacuum_eV": {"r²SCAN+rVV10": {"highest_filled": -4.53, "lowest_empty": -0.76}, "HSE06-D3(BJ)": {"highest_filled": -5.15, "lowest_empty": -0.75}}}}, "precursor_on_the_clean_surfaces": {"Mo(110)": {"cell": "1.12 nm², 64 atoms before the gas, 3×3 k-points and 540 eV", "doubts": ["Some of these results are doubtful; see the notes after them."], "whole_molecule": {"held_by": "3 bonds between its N and the face's Mo, 3 bonds between its Mo and the face's Mo, 6 bonds between its C and the face's Mo and 5 bonds between its O and the face's Mo", "shortest_distances_Å": {"its N to the face's Mo": 2.09, "its Mo to the face's Mo": 2.8, "its C to the face's Mo": 2.18}, "its_most_stretched_bond": "N–O, by 24%", "bader_charge_of_the_bound_molecule_e": -2.99, "binding_energy_eV": {"r²SCAN+rVV10": -6.82, "rev-vdW-DF2": -6.15, "optB88-vdW": -5.97, "spread": "0.85 eV (12%)"}, "vibrations": "calculated", "desorption": {"log10_prefactor_per_second_at_250_C": 21.5, "log10_rate_constant_per_second": {"r²SCAN+rVV10": [-60.1, -44.5, -33.9], "rev-vdW-DF2": [-52.1, -38.0, -28.5], "optB88-vdW": [-50.0, -36.3, -27.0], "spread": [10.1, 8.2, 6.9]}}}, "fastest_reaction_by_r²SCAN+rVV10_at_250_C": {"equation": "Mo(MeCp)(CO)₂(NO) → O* + C₈H₇MoNO₂*", "doubts": ["Some of these results are doubtful; see the notes after them."], "sort": "scission of its N–O bond", "lengths_at_its_top_Å": {"N–O, parting": 1.6}, "bader_charge_of_the_gas's_atoms_at_its_end_e": -3.93, "barrier_eV": {"r²SCAN+rVV10": 0.05, "rev-vdW-DF2": 0.0, "optB88-vdW": -0.01, "spread": "0.06 eV"}, "reaction_energy_eV": {"r²SCAN+rVV10": -10.72, "rev-vdW-DF2": -9.84, "optB88-vdW": -9.71, "spread": "1.01 eV (9%)"}, "vibrations": "calculated", "log10_prefactor_per_second_at_250_C": 13.2, "notes_on_the_results": {"doubts": ["Its reaction energy is that of a lower form of the product, to which no way was calculated."]}}, "log10_rate_of_the_fastest_reaction_per_site_per_second": {"r²SCAN+rVV10": [4.2, 4.2, 4.1], "rev-vdW-DF2": [4.2, 4.2, 4.1], "optB88-vdW": [4.2, 4.2, 4.1], "spread": [0.0, 0.0, 0.0]}, "other_reactions": [{"equation": "Mo(MeCp)(CO)₂(NO) → Mo(MeCp)(CO)₂* + NO*", "doubts": ["Some of these results are doubtful; see the notes after them."], "r²SCAN+rVV10": {"reaction_energy_eV": -6.86}, "notes_on_the_results": {"doubts": ["Its reaction energy is that of a lower form of the product, to which no way was calculated."]}}], "notes_on_the_results": {"doubts": ["The bound molecule has a bond far longer than in the gas (N–O, by 24%), so it's only loosely called whole."]}}, "Si₃N₄": {"cell": "1.16 nm², 105 atoms before the gas, 1×1 k-points and 540 eV", "doubts": ["Some of these results are doubtful; see the notes after them."], "whole_molecule": {"held_by": "no bond or hydrogen bond, going by distances", "shortest_distances_Å": {"its Mo to the face's H": 3.07}, "bader_charge_of_the_bound_molecule_e": -0.04, "binding_energy_eV": {"r²SCAN+rVV10": -0.87, "rev-vdW-DF2": -0.76, "optB88-vdW": -1.0, "HSE06-D3(BJ)": -1.0, "ωB97M-V": -0.97, "spread": "0.24 eV (28%)"}, "vibrations": "calculated", "desorption": {"log10_prefactor_per_second_at_250_C": 18.1, "log10_rate_constant_per_second": {"r²SCAN+rVV10": [9.0, 10.7, 11.9], "rev-vdW-DF2": [10.3, 11.8, 12.8], "optB88-vdW": [7.5, 9.5, 10.9], "HSE06-D3(BJ)": [7.4, 9.4, 10.8], "ωB97M-V": [7.8, 9.8, 11.1], "spread": [2.9, 2.4, 2.0]}}}, "fastest_reaction_by_r²SCAN+rVV10_at_250_C": {"equation": "Mo(MeCp)(CO)₂(NO) → Mo(MeCp)(CO)(NO)* + CO", "sort": "loss of its CO to the gas", "lengths_at_its_top_Å": {"Mo–C, parting": 2.54, "Mo–N, forming": 2.22}, "barrier_eV": {"r²SCAN+rVV10": 1.27, "rev-vdW-DF2": 1.29, "optB88-vdW": 1.26, "HSE06-D3(BJ)": 1.28, "ωB97M-V": 1.16, "spread": "0.13 eV (10%)"}, "reaction_energy_with_the_by_product_in_the_gas_eV": {"r²SCAN+rVV10": 0.24, "rev-vdW-DF2": 0.35, "optB88-vdW": 0.14, "HSE06-D3(BJ)": -0.01, "ωB97M-V": -0.22, "spread": "0.57 eV (237%)"}, "desorption_barrier_of_the_by_product_eV": {"r²SCAN+rVV10": 0.2, "rev-vdW-DF2": 0.17, "optB88-vdW": 0.24, "HSE06-D3(BJ)": 0.2, "ωB97M-V": 0.2, "spread": "0.07 eV (35%)"}, "vibrations": "calculated", "log10_prefactor_per_second_at_250_C": 12.5}, "log10_rate_of_the_fastest_reaction_per_site_per_second": {"r²SCAN+rVV10": [-7.2, -6.1, -5.4], "rev-vdW-DF2": [-8.7, -7.3, -6.4], "optB88-vdW": [-5.6, -4.8, -4.3], "HSE06-D3(BJ)": [-5.7, -4.9, -4.4], "ωB97M-V": [-4.7, -4.1, -3.7], "spread": [4.0, 3.2, 2.7]}, "other_reactions": [{"equation": "N–H* + Mo(MeCp)(CO)₂(NO) → N–Mo(CO)₂(NO)* + MeCpH", "r²SCAN+rVV10": {"reaction_energy_with_the_by_product_in_the_gas_eV": 0.72, "the_same_with_the_product_settled_to_a_lower_form_which_the_rates_do_not_use_eV": 0.35}}], "notes_on_the_results": {"doubts": ["D3's coefficients for Mo switch near these structures, by a step of about 0.09 eV for each such atom, so HSE06-D3(BJ)'s values are less sure."]}}}, "co_reactant_on_the_clean_surface": {"Mo(110)": {"cell": "1.12 nm², 64 atoms before the gas, 3×3 k-points and 510 eV", "whole_molecule": {"held_by": "2 bonds between its H and the face's Mo", "shortest_distances_Å": {"its H to the face's Mo": 1.88}, "its_most_stretched_bond": "H–H, by 17%", "bader_charge_of_the_bound_molecule_e": -0.17, "binding_energy_eV": {"r²SCAN+rVV10": -0.5, "rev-vdW-DF2": -0.4, "optB88-vdW": -0.35, "spread": "0.15 eV (30%)"}, "vibrations": "calculated", "desorption": {"log10_prefactor_per_second_at_250_C": 14.5, "log10_rate_constant_per_second": {"r²SCAN+rVV10": [9.2, 10.2, 10.9], "rev-vdW-DF2": [10.3, 11.1, 11.7], "optB88-vdW": [10.9, 11.6, 12.1], "spread": [1.7, 1.4, 1.2]}}}, "fastest_reaction_by_r²SCAN+rVV10_at_250_C": {"equation": "H₂ → H* + H*", "sort": "scission of its H–H bond", "lengths_at_its_top_Å": {"H–H, parting": 1.06}, "bader_charge_of_the_gas's_atoms_at_its_end_e": -0.98, "barrier_eV": {"r²SCAN+rVV10": 0.05, "rev-vdW-DF2": 0.07, "optB88-vdW": 0.08, "spread": "0.03 eV"}, "top_eV": {"r²SCAN+rVV10": -0.45, "rev-vdW-DF2": -0.34, "optB88-vdW": -0.27, "spread": "0.18 eV (40%)"}, "reaction_energy_eV": {"r²SCAN+rVV10": -1.62, "rev-vdW-DF2": -1.41, "optB88-vdW": -1.33, "spread": "0.29 eV (18%)"}, "vibrations": "calculated"}, "log10_rate_of_the_fastest_reaction_per_site_per_second": {"r²SCAN+rVV10": [6.3, 6.2, 6.2], "rev-vdW-DF2": [6.3, 6.2, 6.1], "optB88-vdW": [6.2, 6.2, 6.1], "spread": [0.1, 0.0, 0.1]}}}, "co_reactant_on_what_the_precursor_leaves_at_250_C": {"Si₃N₄": {"the_fragment": "It's the product of Mo(MeCp)(CO)₂(NO) → Mo(MeCp)(CO)(NO)* + CO. The fragment is taken as given. By r²SCAN+rVV10 at 250 °C and 10 Pa it forms at 10^-6.1 s⁻¹ for each site. An atom that is called the face's may be the fragment's.", "cell": "1.16 nm², 123 atoms before the gas, 1×1 k-points and 540 eV", "whole_molecule": {"held_by": "no bond or hydrogen bond, going by distances", "shortest_distances_Å": {"its H to the face's N": 2.69}, "bader_charge_of_the_bound_molecule_e": -0.01, "binding_energy_eV": {"r²SCAN+rVV10": -0.09, "rev-vdW-DF2": -0.09, "optB88-vdW": -0.11, "HSE06-D3(BJ)": -0.11, "ωB97M-V": -0.11, "spread": "0.02 eV"}, "vibrations": "calculated", "desorption": {"log10_rate_constant_per_second": {"r²SCAN+rVV10": ["at once", "at once", "at once"], "rev-vdW-DF2": ["at once", "at once", "at once"], "optB88-vdW": ["at once", "at once", "at once"], "HSE06-D3(BJ)": ["at once", "at once", "at once"], "ωB97M-V": ["at once", "at once", "at once"]}}}, "fastest_reaction_by_r²SCAN+rVV10_at_250_C": {"equation": "Mo(MeCp)(CO)(NO)* + H₂ → Mo(MeCp)(CO)(NO)(H₂), which leaves the face", "sort": "displacement of the whole fragment from the face", "lengths_at_its_top_Å": {"Mo–N, parting": 2.74, "Mo–H, forming": 1.76}, "barrier_eV": {"r²SCAN+rVV10": 0.95, "rev-vdW-DF2": 1.02, "optB88-vdW": 1.05, "HSE06-D3(BJ)": 1.0, "ωB97M-V": 1.06, "spread": "0.11 eV (12%)"}, "top_eV": {"r²SCAN+rVV10": 0.86, "rev-vdW-DF2": 0.93, "optB88-vdW": 0.93, "HSE06-D3(BJ)": 0.89, "ωB97M-V": 0.95, "spread": "0.09 eV (10%)"}, "reaction_energy_with_the_by_product_in_the_gas_eV": {"r²SCAN+rVV10": 1.03, "rev-vdW-DF2": 0.97, "optB88-vdW": 1.22, "HSE06-D3(BJ)": 1.15, "ωB97M-V": 1.12, "spread": "0.25 eV (24%)"}, "desorption_barrier_of_the_by_product_eV": {"r²SCAN+rVV10": 0.91, "rev-vdW-DF2": 0.79, "optB88-vdW": 1.03, "HSE06-D3(BJ)": 1.0, "ωB97M-V": 0.99, "spread": "0.24 eV (26%)"}, "vibrations": "calculated", "log10_prefactor_per_second_at_250_C": 10.9}, "log10_rate_of_the_fastest_reaction_per_site_per_second": {"r²SCAN+rVV10": [-7.9, -5.8, -4.3], "rev-vdW-DF2": [-8.7, -6.4, -4.9], "optB88-vdW": [-8.8, -6.5, -4.9], "HSE06-D3(BJ)": [-8.3, -6.1, -4.6], "ωB97M-V": [-9.0, -6.6, -5.0], "spread": [1.1, 0.8, 0.7]}, "other_reactions": [{"equation": "Mo(MeCp)(CO)(NO)* + H₂ → MoH(MeCp)(CO)(NO)* + H*, with that H on an atom that held the fragment", "doubts": ["Its top is the highest structure on the lowest way through all that DFT's search calculated, and may be no true saddle.", "Some of these results are doubtful; see the notes after them."], "r²SCAN+rVV10": {"top_eV": 0.91}, "notes_on_the_results": {"doubts": ["At 250 °C its product mostly falls back.", "A stretch of that way, between two like minima, has no located saddle, and a higher one may lie there.", "At its path's end the fragment's metal has lost its last bond to the face, which the equation doesn't show."]}}, {"equation": "Mo(MeCp)(CO)(NO)* + H₂ → MoH(CO)(NO)* + MeCpH", "r²SCAN+rVV10": {"top_eV": 1.24, "reaction_energy_with_the_by_product_in_the_gas_eV": 1.13}}]}}, "comparison": {"about": "These are calculated steps on ideal slabs, and no forecast of whether or where a film grows, even where the methods agree. A rule that we built on such steps called 22 of 50 published cases of selective deposition rightly (44%), where always saying “no selectivity” gets 25. What follows comes from the same states as the rates above. The precursor's uptake is how often an empty site gains it for at least a second. Where the bound molecule stays that long, every collision is assumed to count, less any that a calculated saddle before that state turns back. Otherwise it's the collisions times the chance of its likeliest reaction that leaves its central atom there. It has a range where a product can fall back or carry that atom off, or where the whole molecule, if it ignored its neighbours, would fill most sites but leaves within a second, as the further step that uses that state up takes a second or no time. Where r²SCAN+rVV10 has a by-product leave within that second, its calculated exit is the further step, and gives no range.", "log10_of_the_precursor's_uptake_on_Mo(110)_over_that_on_Si₃N₄": {"r²SCAN+rVV10": [11.4, 10.3, 9.5], "rev-vdW-DF2": [12.9, 11.5, 10.5], "optB88-vdW": [9.8, 9.0, 8.4], "spread": [3.1, 2.5, 2.1]}, "at_250_C": "By r²SCAN+rVV10, on Mo(110) the precursor binds by 6.8 eV and stays, and is assumed to be taken up at every collision, which is an upper limit, as any barrier on its way in is left out. On Mo(110) its bound state already has a bond far longer than in the gas, and so is partly reacted. On Si₃N₄ the precursor is taken up by reacting (Mo(MeCp)(CO)₂(NO) → Mo(MeCp)(CO)(NO)* + CO), at about 10^-6 s⁻¹. Its calculated uptake is at least tenfold faster on Mo(110) by all 3 methods."}, "run_times": {"about": "Measured hours of all the calculations that this pair draws on, most of which other records share. A card is a GPU.", "programs": ["dft", "dft", "PET-MAD-S 1.6.0", "simple-dftd3 1.7"], "r²SCAN+rVV10": {"core_hours": 917.74, "card_hours": 0.13}, "rev-vdW-DF2": {"core_hours": 42.52}, "optB88-vdW": {"core_hours": 65.79}, "HSE06-D3(BJ)": {"core_hours": 39.49, "card_hours": 0.02}, "ωB97M-V": {"core_hours": 182.37, "card_hours": 0.05}, "searches, and other runs": {"core_hours": 251.89, "card_hours": 0.16}}}